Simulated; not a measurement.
{"formula": "HfZrFe2Ir2Al2", "space_group": "P-4m2", "property": "elastic stiffness", "method": {"name": "r²SCAN, from the stresses under strains of about 1% with the atoms relaxed, at 0 K", "program": "dft", "known_error": "In our tests of r²SCAN on semiconductors and insulators without moments, the bulk modulus was typically 6% from the measured one (167 crystals), and the shear modulus 4%, mostly too high (57)."}, "notes": ["The constants are the independent ones, in Voigt's notation, with x along a and y in the plane of a and b.", "The first three moduli are a polycrystal's, as Hill's means of Reuss's and Voigt's bounds, and they give the sound speeds and the Debye temperature. The hydrostatic bulk modulus is a single crystal's, in the limit of zero pressure. The minimum conductivity is Cahill's estimate of what vibrations alone would carry in the same solid fully disordered, at high temperature, and isn't the crystal's.", "An elastically stable crystal can still have unstable vibrations.", "The values leave out spin–orbit coupling.", "The remaining notes are on the crystal's structure and ground state.", "r²SCAN puts the magnetic metals Cr, Fe and Co too low in energy beside many of their compounds, so one that has been made can seem unstable, most of all where that element is among its competing phases.", "In an intermetallic compound, boride, carbide or silicide of a transition metal, the gap in r²SCAN can be too wide as well as too narrow."], "values": {"bulk_modulus_GPa": 211, "shear_modulus_GPa": 122, "young_modulus_GPa": 308, "poisson_ratio": 0.26, "elastically_stable": true, "elastic_constants_GPa": {"C11": 376, "C12": 123, "C13": 133, "C33": 366, "C44": 126, "C66": 117}, "density_g_per_cm3": 11.6, "hydrostatic_bulk_modulus_GPa": 211, "bulk_modulus_bounds_GPa": [211, 211], "shear_modulus_bounds_GPa": [122, 123], "universal_anisotropy_index": 0.01, "bulk_over_shear_modulus": 1.72, "young_moduli_along_x_y_z_GPa": [311, 311, 296], "linear_compressibilities_along_x_y_z_per_TPa": [1.58, 1.58, 1.58], "longitudinal_sound_speed_km_per_s": 5.67, "transverse_sound_speed_km_per_s": 3.25, "mean_sound_speed_km_per_s": 3.61, "debye_temperature_K": 439, "minimum_lattice_thermal_conductivity_W_per_m_K": 1.1}, "structure": {"cell": {"a": 4.359, "c": 6.166}, "sites": [["Hf", "1a", 0, 0, 0], ["Zr", "1c", 0.5, 0.5, 0.5], ["Fe", "2g", 0, 0.5, 0.2486], ["Ir", "2g", 0, 0.5, 0.7518], ["Al", "1b", 0.5, 0.5, 0], ["Al", "1d", 0, 0, 0.5]], "relaxed_in": "r²SCAN", "starting_structure": "a calculated one from the Open Quantum Materials Database"}, "ground_state": {"method": "r²SCAN", "program": "dft", "energy_above_hull_meV_per_atom": 87, "magnetic_order": "none"}, "run_times": {"this_property": ["r²SCAN relaxation in a fixed cell for the elastic constants, 4 runs (8 atoms, 490 k-points): from 12 s (2 steps) to 34 s (4 steps) on 16 vCPUs (AMD EPYC), summing to 90 s."]}}